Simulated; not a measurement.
{"formula": "PBr3", "space_group": "Pnma", "property": "refractive index and optical absorption", "method": {"name": "r²SCAN+rVV10 by independent particles, moved to HSE06's gap, without excitons, local fields, phonons or spin–orbit coupling", "program": "dft", "known_error": "In our tests on three crystals of molecules or rare-gas atoms the refractive index was 6 to 9% too high, partly because their relaxed cells are denser than the measured ones."}, "notes": ["Local fields, which are strong in a molecule or a molecular ion, would lower the index most along its bonds, and can halve the birefringence.", "The onsets rest on HSE06's gap, which is too narrow in such crystals, and leave out excitons, which lower a real edge and so take back much of that error, or reverse it. In our two tests, that gap lay 0.3 and 0.4 eV above the measured edge of absorption.", "The remaining notes are on the crystal's structure and ground state.", "In a crystal of molecules, the gap in r²SCAN+rVV10 was typically 35 to 45% narrower than by G₀W₀ in our tests."], "values": {"refractive_index_at_long_wavelengths": 2.01, "electronic_permittivity": 4.02, "refractive_index_at_589_nm": 2.08, "refractive_index_at_589_nm_by_polarisation": {"along a": 1.92, "along b": 2.16, "along c": 2.15}, "birefringence_at_long_wavelengths": 0.213, "birefringence_at_589_nm": 0.242, "abbe_number": 19, "onset_of_direct_absorption_at_1_per_μm_eV": 4.2, "onset_above_band_gap_eV": 0.19, "onset_of_direct_absorption_at_10_per_μm_eV": 4.43, "direct_absorption_at_589_nm_per_μm": 0, "efficiency_of_an_ideal_solar_cell_0.5_μm_thick_by_direct_absorption_percent": 0.0}, "structure": {"cell": {"a": 7.855, "b": 9.977, "c": 6.446}, "sites": [["P", "4c", 0.0312, 0.25, 0.0292], ["Br", "4c", 0.0946, 0.25, 0.6894], ["Br", "8d", 0.1891, 0.0788, 0.1461]], "relaxed_in": "r²SCAN+rVV10", "starting_structure": "a calculated one from the Materials Project"}, "ground_state": {"method": "r²SCAN+rVV10", "program": "dft", "energy_above_hull_meV_per_atom": 0, "magnetic_order": "none"}, "notes_on_the_results": {"notes": ["Every transition is moved up by 0.72 eV, which makes the least direct gap 4.14 eV, as in HSE06. The band gap in HSE06 is 4.00 eV, and without phonons nothing is absorbed between the two.", "The transition across r²SCAN+rVV10's least direct gap, at Γ, is weak: its Kane energy 2|p|²/m is 0.41 eV, as a mean over polarisations (0.00 along a, 0.00 along b and 1.2 along c). That is summed over the 2 transitions within about 0.03 eV of the lowest. The first transition at that point whose mean Kane energy is 1 eV or more lies 0.58 eV higher.", "Some polarisation reaches 1 per μm at 4.16 eV, and at 4.26 eV all of them do, a spread of 0.11 eV. By axis, it is first reached at 4.24 eV along a, 4.26 eV along b and 4.16 eV along c.", "Up to 11 eV, the mean ε₂, smoothed by 0.1 eV, has peaks of 7.1 at 5.5 eV and 6.2 at 9.7 eV."]}, "run_times": {"this_property": ["HSE06 single point with band energies (16 atoms, 12 k-points, bands at 7 k-points): 14 s on 16 vCPUs (AMD EPYC).", "r²SCAN+rVV10 single point with independent-particle optics (16 atoms, 36 k-points, 18-point k-mesh for the optics, 140 bands, k·p interpolation between the k-points): 64 s on 4 vCPUs (AMD EPYC).", "r²SCAN+rVV10 single point with independent-particle optics (16 atoms, 36 k-points, 1 k-point for the optics, 37 empty bands): 31 s on 4 vCPUs (AMD EPYC).", "Together these used 10 vCPU-minutes."]}}